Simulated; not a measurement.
{"formula": "Hf3Fe2Pd", "space_group": "P4/mmm", "property": "Bader charges", "method": {"name": "r²SCAN, with Bader's analysis of the density", "program": "our DFT code", "known_error": "In our tests on over 100 crystals, our DFT code's and VASP's mean charges of an element differed by 0.01 e in the median, and by about 0.3 e at most, in perchlorates, where our DFT code's match a calculation with all the electrons."}, "notes": ["Sites are numbered by element in the order of the structure's list, and are given only where an element's atoms differ by 0.05 e or more.", "A Bader charge is not an oxidation state: in a salt it's usually smaller, and in an alloy it also counts how the atoms share the space.", "Our own script averages the atoms' charges, and gives any maximum of the density on a bond between two like atoms of a non-metal or metalloid to those atoms.", "Electrons between the atoms, as in an electride, count as an atom's unless the density has a maximum there.", "The values leave out spin–orbit coupling.", "These calculations were built for searches that have targets. A number that is said to meet or count for no target, or not to be judged, is one that we don't rely on.", "The remaining notes are on the crystal's structure and ground state.", "r²SCAN puts the magnetic metals Cr, Fe and Co too low in energy beside many of their compounds, so one that has been made can seem unstable, most of all where that element is among its competing phases.", "r²SCAN can give a metal moments that are too large, or that the real one lacks, and can choose the wrong order."], "values": {"mean_charges_e": {"Hf": 1.33, "Fe": -1.28, "Pd": -1.44}, "charges_of_unlike_sites_e": {"Hf1": 1.26, "Hf2": 1.37}, "mean_basin_volumes_Å3": {"Hf": 14.3, "Fe": 17.5, "Pd": 21.3}}, "structure": {"cell": {"a": 3.202, "c": 9.686}, "sites": [["Hf", "1a", 0, 0, 0], ["Hf", "2g", 0, 0, 0.3187], ["Fe", "2h", 0.5, 0.5, 0.1677], ["Pd", "1d", 0.5, 0.5, 0.5]], "relaxed_in": "r²SCAN", "starting_structure": "a calculated one from the Alexandria database"}, "ground_state": {"method": "r²SCAN", "program": "our DFT code", "energy_above_hull_meV_per_atom": 64, "magnetic_order": "ferromagnetic"}, "repeats": [{"of": "Bader's analysis", "report": ["The program critic2 divided VASP's r²SCAN density of our DFT code's structure among the atoms by Bader's method.", "Against our DFT code on the same structure, VASP finds moments that differ by up to 3.03 μB.", "This run departs from the one that found the crystal's state: a moment differs by 3.03 μB. So one of the two isn't converged, or they are in different states. Both runs are VASP's, so its figures, which follow, aren't judged. Bader charges, in e, as each element's mean: Hf +1.29, Fe −1.24 and Pd −1.41. Where an element's atoms differ, their charges by site are: Hf1 +1.23 and Hf2 +1.33."]}], "run_times": {"this_property": ["Our DFT code, r²SCAN single point with Bader charges (6 atoms, 968 k-points, spin-polarised): 86 s on 4 vCPUs (Intel Xeon)."]}}